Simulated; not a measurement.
{"film": "amorphous In–Ga–Zn oxide (In:Ga:Zn = 1:1:4)", "defect": "an added H₂ molecule", "series": "H₂ molecules in amorphous In–Ga–Zn oxide (In:Ga:Zn = 1:1:4), from site to site", "method": "Plane-wave PAW DFT in our DFT code, at the one k-point (¼, ¼, ¼) and at the film's own fixed lattice. r²SCAN found the structures, with the middle of a smooth cutoff at 330 eV in the searches and then at 540 eV. HSE06, DD-PBE0 and HISS are single points at those structures, at 510 eV. DD-PBE0 has 1/ε∞ = 0.272 of exact exchange, by the film's calculated ε∞, and HISS is a double range-separated hybrid. An even number of electrons was relaxed without spin, and then tested for a lower magnetic state in r²SCAN, but in the hybrids only at saddles with a narrow gap. \"HSE06, relaxed\" is no single point, but has each structure converged again in HSE06. At each charge DFT relaxed starting structures about the site, and for a full shell that stayed there a learned potential proposed more. The lowest form at the site was taken, which needn't be the lowest in the cell. Where hops were searched, it then settled, step by step, into any lower minimum that it reaches with its electrons kept, either over less than 0.2 eV or, if that minimum is no hop away, by a way no higher than its lowest hop. Values are for the settled form unless they say otherwise. Only intact H₂ was searched, and a split pair may lie lower. Its turning is treated as a harmonic vibration, which is crude in a wide void. A formation energy has the Fermi level at the conduction edge, counts O from ½O₂ and H from ½H₂ at rest, and has Kumagai and Oba's correction for a charge's images. A level (q/q′) is the Fermi level at which those charges tie. Levels are counted from the same method's conduction edge in the perfect cell, with its atoms at rest, so a negative one is in the gap and a positive one in the band. That edge is at Γ, from a 2×2×2 mesh. Electrons that spread over more than a quarter of the atoms are the band's, and give no value. Atoms' shares and charges, lengths and harmonic wavenumbers are r²SCAN's. A free energy adds the ideal gas and three modes for each atom that comes or goes, and no other change in the film's vibrations or edges. To see whether the glass itself had relaxed, each full shell's form was undone, with any missing O put back in the best of up to 25 holes. A form one hop away wasn't, and may include such a gain. It's the end of one of the lowest few hops, and others may end lower. In, Ga and Zn count as bonded to O within 2.65, 2.35 and 2.5 Å, and to H within 2.45, 2.2 and 2.25. A bond to O is broken or made if it passes that by 0.15 Å on both sides. Coordinates are in Å from the O, the vacant site, the H or the middle of two H.", "film's_making": "The film is modelled by 6 cubic, periodic and stoichiometric cells of 156 atoms, with no surface and no hydrogen of their own. A learned potential cooled each from a melt, at 10 K/ps from 1,900 to 700 K, at no pressure. 2 more of this film's cells were dropped for beginning to crystallise. r²SCAN relaxed the cells to zero pressure, though a cube keeps a shear stress of about 1 GPa, and aged them: it put a vacancy (neutral, and +2) or a proton at each O, or a hydride beside each metal atom, relaxed, undid that and relaxed again, and kept any form that was over 0.04 eV lower with no O–O or metal–metal bond. A wider search can still find lower ones. A sputtered or ALD film isn't made so, and its structure may differ.", "known_errors": "At 34 sites r²SCAN's search was repeated with twice the effort and another seed. Of their 60 forms, 49 kept their energy within 0.05 eV. Seven came out lower, by up to 0.4 eV (about 30% of r²SCAN's gap), and four higher, by up to 0.75. Forms in five compositions were relaxed again in cells eight times as large, in r²SCAN at the lower cutoff and with no new search. Some bare vacancies then gave their electrons to the band, and fell by 0.4 to 1.5 eV (30% of r²SCAN's gap or more), so the small cell can hold forms that a film wouldn't. They were all three neutral ones whose filled level lay within 0.3 eV of the conduction edge, three of 13 from there to 0.7, and seven of nine at +1 within 0.6, but none of 13 deeper forms. With electrons kept at the defect, 39 levels moved by 0.05 eV (root mean square; 4% of that gap), and 81 formation energies by 0.06, but 20 others, in which more than five atoms move over 0.5 Å, by 0.18 (15%). At the same structures, 16 r²SCAN levels differed in VASP by 0.04 eV, and 40 formation energies by 0.07 (root mean squares; 3 and 5% of the gap). From each method's conduction edge, 29 levels lay on average 0.57 eV higher in r²SCAN than in the RPA with G₀W₀'s edge, and 0.40 higher in HSE06 (19 and 14% of G₀W₀'s gap). DD-PBE0's and HISS's differed from the RPA's by 2 and 5% of it (root mean squares), though their gaps are 17% wider.", "lab_check": "We found no measured energy of H₂ in such a film, so that is unchecked. In crystalline ZnO, r²SCAN's harmonic H–H stretch was 1.4% under the one that measured lines imply.", "cell": {"atoms": "In12 Ga12 Zn48 O84", "side_Å": 12.46, "film's_density_g/cm³": 5.7}, "site": "cell 3, site 151, an O that was chosen beside its cell's widest void", "cell's_gap_eV": {"r²SCAN": 1.22, "HSE06": 2.38, "DD-PBE0": 3.29, "HISS": 3.27, "HSE06, relaxed": 2.44}, "charges": [{"charge": "0", "starting_structures": "33, of which 3 went to another place or bonding", "hydrogen_is": "H₂", "hydrogen": [{"nearest_O_Å": 2.613, "other_H_Å": 0.75, "Bader_charge_e": -0.02}, {"nearest_O_Å": 2.424, "other_H_Å": 0.75, "Bader_charge_e": 0.01}], "from_the_chosen_site_Å": 2.83, "film's_change": {"furthest_move": "O by 0.08 Å"}, "atoms_within_3.5_Å_xyz": "H -0.12 -0.34 0.09; H 0.12 0.34 -0.09; Zn 2.12 -1.27 -0.50; Zn -2.34 1.29 -0.20; O -2.22 0.08 -1.65; O 0.44 2.72 -0.48; O 1.82 -1.55 1.49; Zn 1.59 0.13 2.33; O -1.63 1.73 1.55; O 2.52 0.64 -1.14; O -1.73 -2.40 0.03; O 0.89 -2.56 -1.39; Zn 2.24 2.17 0.10; O 1.46 2.08 1.96; Ga -1.59 0.42 2.96; Ga -2.54 -1.74 -1.51; O 0.28 -0.18 -3.43", "H's_wavenumbers_cm⁻¹": [4262, 559, 482, 400, 330, 263], "formation_energy_eV": {"r²SCAN": 0.05, "HSE06": 0.17, "DD-PBE0": 0.16, "HISS": 0.12, "HSE06, relaxed": 0.17}, "to_add_for_a_free_energy_eV": {"for its H, against 0.05 bar of H₂": {"100 °C": 0.59, "250 °C": 0.79, "400 °C": 0.99}}}], "note_on_the_runs": "A run of rough relaxations has up to four, with the time of all and the steps of the longest.", "run_times": ["rough r²SCAN relaxations of a search, in our DFT code, 11 runs (156 to 158 atoms): 44 to 342 s each on 8 vCPUs (AMD EPYC, Intel Xeon).", "relaxations with a learned potential, and not DFT (158 atoms): 6 s on one shared H100.", "r²SCAN relaxation and single point, in our DFT code (158 atoms): 194 s on 8 vCPUs (AMD EPYC).", "single points in HSE06, DD-PBE0, HISS, with the search for lower states, in our DFT code, 2 runs (156 to 158 atoms): 42 to 76 s each on one H200.", "HSE06 relaxation and single point, in our DFT code, 2 runs (156 to 158 atoms): 19 to 35 s each on one H200.", "r²SCAN force constants by finite differences, in our DFT code (158 atoms): 384 s on 8 vCPUs (AMD EPYC).", "the molecule H₂ in each method, in our DFT code (2 atoms): 51 s on one H200.", "r²SCAN relaxation and single point, in our DFT code (156 atoms): 13 s on one H200.", "single points in r²SCAN, HSE06, DD-PBE0, HISS, with the search for lower states, in our DFT code (156 atoms): 111 s on one H200.", "single points in HSE06, with the search for lower states, in our DFT code (156 atoms): 31 s on one H200."]}